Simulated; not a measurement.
{"formula": "YNiRhGe2", "space_group": "I-4m2", "property": "plasma frequency and Fermi velocity", "method": {"name": "r²SCAN", "program": "The DFT code and BoltzTraP2 26.3.1", "known_error": "In our tests on 28 metals, its plasma frequencies missed the measured ones by 13% in the median and were mostly too high, most of all in the magnets Fe and FeSn, at 1.7 and 2.6 times the measured."}, "notes": ["BoltzTraP2 interpolated the bands from 1989 irreducible k-points. The sums over the Fermi surface are at 300 K, without spin–orbit coupling. The plasma frequency is Drude's, unscreened. All electrons are taken to have one mean free path λ, which isn't calculated. Correlations that make electrons heavier are left out.", "These are the figures of the magnetic order that is given, and can change much with that order."], "caution": "The crystal's structure or ground state is in some doubt; see the notes after the results.", "values": {"plasma_frequency_eV": 3.84, "rms_fermi_velocity_1e5_m_per_s": 4.71, "resistivity_times_mean_free_path_1e-16_ohm_m2": 17.7, "lowest_plasma_frequency_eV": 3.26, "highest_plasma_frequency_eV": 4.8, "resistivity_times_mean_free_path_along_best_axis_1e-16_ohm_m2": 13.2, "resistivity_times_mean_free_path_along_worst_axis_1e-16_ohm_m2": 21.2}, "structure": {"cell": {"a": 4.05, "c": 10.209}, "sites": [["Y", "2a", 0, 0, 0], ["Ni", "2c", 0, 0.5, 0.25], ["Rh", "2d", 0, 0.5, 0.75], ["Ge", "4e", 0, 0, 0.3775]], "relaxed_in": "r²SCAN", "starting_structure": "a calculated one from the Open Quantum Materials Database"}, "ground_state": {"method": "r²SCAN", "program": "dft", "energy_above_hull_meV_per_atom": 42, "magnetic_order": "antiferromagnetic", "kind_of_order_is_decided_in_this_method": false}, "notes_on_the_results": {"notes": ["The plasma frequency is 3.26 eV in the ab plane and 4.80 along c, with a root mean square of 3.84. On their own k-mesh, these sums have 0.43 states per eV and atom at the Fermi level.", "The resistivity times λ is 21.2 × 10⁻¹⁶ Ω m² in the ab plane and 13.2 along c, with a harmonic mean of 17.7.", "The remaining notes are on the crystal's structure and ground state.", "The magnetic order is undecided, since the lowest states are too close to rank with confidence. DFT often gives a metal weak moments that the real one lacks, so this one's may not be real."]}, "run_times": {"this_property": ["r²SCAN single point with band energies, 12 runs (10 atoms, 576 k-points, spin-polarised): from 26 s (bands at 56 k-points) to 71 s (bands at 663 k-points) on 16 vCPUs (AMD EPYC), summing to 10 min.", "BoltzTraP2, band interpolation and Boltzmann transport, 5 runs (10 atoms, 14 bands): from 6 s (56 irreducible k-points) to 27 s (1,989 irreducible k-points) on 4 vCPUs (Intel Xeon), summing to 58 s.", "Together these used 2.9 vCPU-hours."]}}